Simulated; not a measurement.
{"formula": "Nd2MgCu2", "space_group": "P4/mbm", "property": "Bader charges", "method": {"name": "r²SCAN, with Bader's analysis of the density", "program": "our DFT code", "known_error": "In our tests on ten compounds of lanthanides with 4f in the core, our DFT code's charge on the lanthanide was 0.03 to 0.08 e higher than VASP's, and no other element's differed by more."}, "notes": ["A Bader charge is not an oxidation state: in a salt it's usually smaller, and in an alloy it also counts how the atoms share the space.", "Our own script averages the atoms' charges, and gives any maximum of the density on a bond between two like atoms of a non-metal or metalloid to those atoms.", "Electrons between the atoms, as in an electride, count as an atom's unless the density has a maximum there.", "The remaining notes are on the crystal's structure and ground state.", "Nd is calculated as trivalent, with its 4f electrons held in the core, so their moment and levels are left out. Its PAW file is pslibrary's, regenerated with an added f projector that was set by agreement with VASP."], "structure": {"cell": {"a": 7.859, "c": 3.767}, "sites": [["Nd", "4g", 0.1711, 0.6711, 0], ["Mg", "2b", 0, 0, 0.5], ["Cu", "4h", 0.3801, 0.8801, 0.5]], "relaxed_in": "r²SCAN", "starting_structure": "a measured one from the Crystallography Open Database"}, "values": {"mean_charges_e": {"Nd": 1.2, "Mg": 0.74, "Cu": -1.57}, "mean_basin_volumes_Å3": {"Nd": 23.1, "Mg": 15.8, "Cu": 27.1}}, "ground_state": {"method": "r²SCAN", "program": "our DFT code", "energy_above_hull_meV_per_atom": 0, "magnetic_order_without_4f_moments": "none"}, "run_times": {"this_property": ["Our DFT code, r²SCAN single point with Bader charges (10 atoms, 400 k-points): 41 s on 4 vCPUs (AMD EPYC)."]}}